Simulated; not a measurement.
{"property": "structure and energy of a dislocation's core", "host": "ZnSe", "host_structure": "zinc-blende", "dislocation": "90° Shockley partial", "burgers_vector": "1/6⟨112⟩, 2.31 Å long", "line": "⟨110⟩", "glide_plane": "{111}", "form": "glide set, unreconstructed", "series": "The 90° Shockley partial by host and by form, and the dislocations of ZnSe.", "cell": "A periodic cell of 288 atoms, 8.0 Å long along the line, has two straight dislocations of opposite sign, joined by a ribbon of intrinsic stacking fault. Each lies 19 Å from the nearest other, and the cell was strained to cancel its mean stress, except along the line. The two cores are chemically unlike, and can carry opposite charges, which shifts each one's electrostatic potential.", "method": "Plane-wave PAW DFT, at 0 K, with no vibrations or spin–orbit coupling. Every run has a cutoff of 330 eV (the middle of its fade, and below the program's default for many elements), with the DFT code's larger frozen core for Se, and Gaussian smearing of 0.01 eV. r²SCAN relaxed the structures, at its own lattice. The values in HSE06 and a dielectric-dependent r²SCAN hybrid (15.6% exact exchange, which is 1/ε∞ in r²SCAN) are single points on those. Each supercell's energy follows the DFT code's search for lower electronic states, magnetic ones included. Forces are under 0.005 eV/Å on a 1×1×2 k-mesh that is shifted by a quarter step. The final energies and bands are on Γ-centred meshes, of 1×1×6 in r²SCAN, and 1×1×4 in HSE06 and the dielectric-dependent r²SCAN hybrid.", "search": "Classical potentials, fitted to other crystals of this sort or to this one, relaxed 708 starts from elasticity, some after heating. DFT relaxed 3 of their low or well-known forms. The learned potential PET-MAD then relaxed 320 random leaps from the lowest, and DFT relaxed 2 of its other forms. Only neutral, stoichiometric cells of this period were tried.", "definition": "Energies are for each Å of one dislocation, as the mean of the two. The excess is over the same atoms in the perfect crystal, and depends on this cell. The core's energy is that less the array's anisotropic elastic energy and the fault's, such that a lone dipole of width d along x has 2 E_core + 2 K ln(d/b) + γd. So it depends on the choice of b as the core's radius. The excess volume is the cell's over the crystal's for the same atoms, at the crystal's length along the line. Forms are compared by the core's energy, with r²SCAN's elastic and fault energies in every method.", "known_errors": "This kind of calculation missed its check against measurements. Only 4 of 11 HSE06 level depths were within a factor of 1.5 (median error 61%), and those of partials in CdTe, ZnSe and GaN, which charge each other in these cells, were 680–850% too deep. r²SCAN matched 9 of 11 imaged forms, no better than guessing, missing AlN's edge and GaN's mixed core. Two spacings in CdTe were 1% and 11% too wide. Energies and bond lengths are unchecked. For the lowest forms of 12 partials and Lomer dislocations, a cell with 1.8 times the atoms changed the core's energy by 0.005 eV/Å (2%) on average, and the array's HSE06 gap by 0.05 eV (5%). Split and metallic cores can change several times as much. In 19 random cases, twice as many leaps from another seed found a lower form twice, by up to 0.015 eV/Å (4%), and once missed the first search's, by 0.07 eV/Å (12%). In 58 tests of r²SCAN, PBEsol and RPBE on small cells, these settings gave forces within 0.5% of those at 600 eV with the default cores.", "doubts": ["Some of these results are doubtful; see the notes after them."], "excess_energy_eV_per_ang": {"r²SCAN": 0.513, "HSE06": 0.515, "dielectric-dependent r²SCAN hybrid": 0.531}, "in_r²SCAN": {"core_energy_eV_per_ang": 0.267, "elastic_energy_eV_per_ang": 0.234, "prefactor_K_eV_per_ang": 0.116, "fault_energy_mJ_per_m2": 19, "excess_volume_ang3_per_ang": 1.6, "crystal": {"lattice_ang": {"a": 5.667}, "stiffness_GPa": {"C11": 90, "C12": 53, "C44": 41}}}, "forms": {"energy_over_r²SCAN's_lowest_form_eV_per_ang": {"Se core: glide set, unreconstructed; Zn core: another bonding, which relaxed from the start 'glide set, with the double-period reconstruction', split or spread over 7 Å": {"r²SCAN": 0.0, "HSE06": 0.0, "dielectric-dependent r²SCAN hybrid": 0.0}, "glide set, unreconstructed": {"r²SCAN": 0.004, "HSE06": 0.005, "dielectric-dependent r²SCAN hybrid": 0.005}}, "agreement": "No method puts another form more than 0.005 eV/Å below r²SCAN's lowest.", "caution": "Some of these results are doubtful; see the notes after them.", "starts_that_gave_no_form_of_their_own": {"glide set, with the single-period reconstruction": "It became like the form: glide set, unreconstructed."}, "notes_on_the_results": {"caution": ["The forms' two cores ended from 19 to 21 Å apart along x. The elastic term makes up for that only roughly: one 60° core of Si differed by 0.06 eV/Å (18%) between 17 and 21 Å."]}}, "Kohn_Sham_levels": {"about": "In eV above the perfect crystal's valence edge, as the potential at the atoms farthest from the cores places it, and at the mesh's k-points. They include the shifts from the array's strain and its fault. Where has_gap is false, bands overlap or are partly filled. bands has up to four filled and four empty ones that reach into the gap (in a magnetic cell each is one spin's), each as its lowest and highest level, its filling, and at its end nearest mid-gap its shares within 2.3 bonds of the Se core and the Zn core (where an even spread gives 0.12).", "r²SCAN": {"crystal's_gap": 1.88, "highest_filled_level": 1.35, "lowest_empty_level": 1.6, "has_gap": true}, "HSE06": {"crystal's_gap": 2.42, "highest_filled_level": 1.48, "lowest_empty_level": 2.1, "has_gap": true, "bands": [[0.48, 0.6, 1.0, 0.95, 0.0], [0.66, 1.0, 0.82, 0.0], [0.91, 1.28, 1.0, 0.97, 0.0], [1.28, 1.48, 1.0, 0.94, 0.0], [2.1, 2.84, 0.0, 0.03, 0.49]]}, "dielectric-dependent r²SCAN hybrid": {"crystal's_gap": 2.83, "highest_filled_level": 1.5, "lowest_empty_level": 2.47, "has_gap": true}}, "structure_in_r²SCAN": {"about": "z is along the line, and y normal to {111}. The atoms nearest to a core are given as element, x, y and z in Å from its middle, and Löwdin charge in e (less the cell's mean). Atoms count as bonded within 1.2 times the crystal's bond, and like ones that share no unlike neighbour within 1.22 times their covalent radii's sum and 1.4 bonds (1.5 if both lack a neighbour). A core is named after the element of most of its oddly bonded atoms.", "cell_ang": [[19.61, -19.73, 0.0], [21.99, 19.73, 0.0], [0.0, 0.0, 8.01]], "Se core": {"period_ang": 4.01, "in_8.01_ang_of_line": {"rings_of_3_4_5_or_7_atoms": {}, "atoms_without_their_four_usual_neighbours": {"Se bonded to 3 Zn": 4}}, "shortest_and_longest_bonds_ang": {"Zn–Se": [2.36, 2.6]}, "least_and_greatest_bond_angle_deg": [98, 120], "least_and_greatest_Voronoi_volume_percent_over_the_crystal's": [-3.2, 7.2], "atoms": ["Se -1.12 -0.23 2.00 -1.11", "Se -1.12 -0.23 6.01 -1.11", "Se 1.74 -0.23 4.01 -1.12", "Se 1.74 -0.23 8.01 -1.12", "Zn -2.14 0.50 0.00 1.14", "Zn -2.14 0.50 4.01 1.14", "Zn 2.75 0.49 2.00 1.15", "Zn 2.75 0.49 6.01 1.15", "Zn -1.39 -2.58 2.00 1.15", "Zn -1.39 -2.58 6.01 1.15", "Zn 1.95 -2.59 8.01 1.15", "Zn 1.95 -2.59 4.01 1.15", "Se -1.56 3.03 8.01 -1.14", "Se -1.56 3.03 4.01 -1.14", "Se -0.33 -3.52 4.01 -1.17", "Se -0.33 -3.52 8.01 -1.17", "Se 2.17 3.01 6.01 -1.14", "Se 2.17 3.01 2.00 -1.14", "Zn 0.89 3.67 4.01 1.15", "Zn 0.89 3.67 8.01 1.15", "Se -4.57 -0.17 4.01 -1.15", "Se -4.57 -0.17 0.00 -1.15", "Se 3.06 -3.51 2.00 -1.16", "Se 3.06 -3.51 6.01 -1.16"]}, "Zn core": {"period_ang": 4.01, "in_8.01_ang_of_line": {"rings_of_3_4_5_or_7_atoms": {}, "atoms_without_their_four_usual_neighbours": {"Zn bonded to 3 Se": 4}}, "shortest_and_longest_bonds_ang": {"Zn–Se": [2.34, 2.64]}, "least_and_greatest_bond_angle_deg": [89, 121], "least_and_greatest_Voronoi_volume_percent_over_the_crystal's": [-3.9, 13.4], "atoms": ["Zn 1.59 0.20 6.01 1.12", "Zn 1.59 0.20 2.00 1.12", "Zn -1.94 0.25 8.01 1.12", "Zn -1.94 0.25 4.01 1.12", "Se 2.04 -0.98 4.01 -1.15", "Se 2.04 -0.98 8.01 -1.15", "Se -2.33 -0.95 6.01 -1.15", "Se -2.33 -0.95 2.00 -1.15", "Se 1.49 2.54 6.01 -1.15", "Se 1.50 2.54 2.00 -1.15", "Se -1.85 2.59 8.01 -1.15", "Se -1.85 2.59 4.01 -1.15", "Zn 0.43 3.42 4.01 1.17", "Zn 0.43 3.42 8.01 1.17", "Zn 1.66 -3.52 8.01 1.15", "Zn 1.66 -3.52 4.01 1.15", "Zn -2.01 -3.52 6.01 1.15", "Zn -2.01 -3.52 2.00 1.15", "Se -0.73 -4.16 8.01 -1.14", "Se -0.73 -4.16 4.01 -1.14", "Zn 4.52 -0.10 4.01 1.14", "Zn 4.52 -0.10 8.01 1.14", "Zn -3.03 3.40 6.01 1.16", "Zn -3.03 3.40 2.00 1.16"]}}, "notes_on_the_results": {"doubts": ["In HSE06 the lowest form's Se core, which has taken electrons from the Zn core, narrows the gap by 1.46 eV, about 680% more than the 0.186 eV from luminescence (Worschech et al., 1999)."]}, "run_times": ["r²SCAN relaxations of a clean dipole's atoms and cell, in the DFT code, 4 runs (288 atoms): 1,047 to 1,309 s each on 16 vCPUs (AMD EPYC).", "r²SCAN single point of a clean dipole, with a search for lower electronic states, in the DFT code (288 atoms): 29 s on one H100.", "HSE06 single point of a clean dipole, with a search for lower electronic states, in the DFT code (288 atoms): 44 s on one H200.", "dielectric-dependent r²SCAN hybrid single point of a clean dipole, with a search for lower electronic states, in the DFT code (288 atoms): 59 s on one H200.", "r²SCAN relaxations of the stacking fault alone, in the DFT code (12 atoms): 63 s on 8 vCPUs (AMD EPYC).", "a search for other forms of the cores, with the learned potential PET-MAD, 2 runs (288 atoms): 511 to 520 s each on 16 vCPUs (AMD EPYC).", "r²SCAN single point of the perfect supercell, with a search for lower electronic states, in the DFT code (288 atoms): 22 s on one H200.", "HSE06 single point of the perfect supercell, with a search for lower electronic states, in the DFT code (288 atoms): 31 s on one H100.", "dielectric-dependent r²SCAN hybrid single point of the perfect supercell, with a search for lower electronic states, in the DFT code (288 atoms): 44 s on one H200."]}